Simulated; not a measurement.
{"formula": "TiGeSb", "space_group": "P4/nmm", "property": "Mössbauer parameters", "of": {"nucleus": "121Sb"}, "method": {"name": "r²SCAN", "program": "dft", "known_error": "In our tests its isomer shifts missed 16 measured ones by 0.5 mm/s on average, and its quadrupole couplings missed 83 measured ones of various elements, three of them Sb's, by 10% in the median."}, "notes": ["The parameters are for atoms at rest. The coupling is eQVzz, for a tabulated quadrupole moment Q of −543 mb (Stone, IAEA, INDC(NDS)-0833, 2021).", "The isomer shift is against InSb, from the density at the nucleus by a straight line that is fitted to measured shifts. In our tests that line put InSb itself at +0.47 mm/s, and not at zero. How well it ranks similar crystals hasn't been tested.", "Spin–orbit coupling is left out, which can move the gradients at and beside Sb. In our tests it moved some heavy elements' by next to nothing, and Bi's in Bi₂Se₃ by over half."], "values": {"sites": {"Sb": {"isomer_shift_mm_per_s": -0.05, "quadrupole_coupling_mm_per_s": -3.25, "Vzz_1e21_V_per_m2": 7.41, "asymmetry": 0, "Vzz_axis": "along c (towards a neighbouring Ti)"}}}, "structure": {"origin_choice": 2, "cell": {"a": 3.7, "c": 8.247}, "sites": [["Ti", "2c", 0.25, 0.25, 0.247], ["Ge", "2a", 0.75, 0.25, 0], ["Sb", "2c", 0.25, 0.25, 0.6161]], "relaxed_in": "r²SCAN", "starting_structure": "a measured one from the Crystallography Open Database"}, "ground_state": {"method": "r²SCAN", "program": "dft", "energy_above_hull_meV_per_atom": 0, "magnetic_order": "none"}, "notes_on_the_results": {"notes": ["By Löwdin's projections, Sb's valence shell holds 1.66 s and 3.49 p electrons, of which the p orbital along the axis of Vzz holds 1.13 electrons, and the two across it 1.18 each on average. These counts move charge from anions to cations, so they compare only between sites with like neighbours, and to about 0.03 electron. So small an imbalance says little about the gradient. In a few test crystals an s electron was worth about −19 mm/s of shift, and a p electron +1."]}, "run_times": {"this_property": ["r²SCAN single point with electric field gradients (6 atoms, 3,388 k-points): 6 s on 16 vCPUs (AMD EPYC).", "r²SCAN single point with electric field gradients (6 atoms, 1,620 k-points): 9 s on 4 vCPUs (AMD EPYC).", "r²SCAN single point (6 atoms, 768 k-points): 8 s on 4 vCPUs (AMD EPYC).", "Together these used 2.7 vCPU-minutes."]}}